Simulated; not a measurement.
{"formula": "Sr3LaFe2Ta2O12", "space_group": "P1", "property": "Bader charges", "method": {"name": "r²SCAN+U (U = 2.5 eV on Fe), with Bader's analysis of the density", "program": "our DFT code", "known_error": "In our tests on over 100 crystals, our DFT code's and VASP's mean charges of an element differed by 0.01 e in the median, and by about 0.3 e at most, in perchlorates, where our DFT code's match a calculation with all the electrons."}, "notes": ["Sites are numbered by element in the order of the structure's list, and are given only where an element's atoms differ by 0.05 e or more.", "A Bader charge is not an oxidation state: in a salt it's usually smaller, and in an alloy it also counts how the atoms share the space.", "Our own script averages the atoms' charges, and gives any maximum of the density on a bond between two like atoms of a non-metal or metalloid to those atoms.", "The values leave out spin–orbit coupling.", "The remaining notes are on the crystal's structure and ground state.", "In our tests on oxides, the gap in r²SCAN with a U missed measured ones by 0.5 eV on average, and was about as often too wide as too narrow.", "r²SCAN+U can choose the wrong magnetic order, or give one to a crystal that really has none."], "caution": "The crystal's structure or ground state is in some doubt; see the notes after the results.", "structure": {"cell": {"a": 5.643, "b": 5.644, "c": 8.007, "alpha": 90.42, "beta": 89.85, "gamma": 89.47}, "sites": [["Sr", "1a", 0, 0, 0], ["Sr", "1a", 0.0137, 0.9534, 0.4967], ["Sr", "1a", 0.5029, 0.4524, 0.4963], ["La", "1a", 0.5087, 0.5134, 0.0052], ["Fe", "1a", 0.0069, 0.4782, 0.7491], ["Fe", "1a", 0.5054, 0.9779, 0.2493], ["Ta", "1a", 0.0068, 0.4749, 0.2521], ["Ta", "1a", 0.5039, 0.9794, 0.7462], ["O", "1a", 0.076, 0.4711, 0.9992], ["O", "1a", 0.2079, 0.1919, 0.2724], ["O", "1a", 0.2331, 0.2005, 0.72], ["O", "1a", 0.2822, 0.704, 0.7173], ["O", "1a", 0.2841, 0.6767, 0.2755], ["O", "1a", 0.445, 0.9566, 0.9885], ["O", "1a", 0.5705, 0.9868, 0.5091], ["O", "1a", 0.7229, 0.2527, 0.7885], ["O", "1a", 0.7236, 0.2787, 0.207], ["O", "1a", 0.7716, 0.7463, 0.783], ["O", "1a", 0.7949, 0.7516, 0.2151], ["O", "1a", 0.9488, 0.4806, 0.496]], "relaxed_in": "r²SCAN+U (U = 2.5 eV on Fe)", "starting_structure": "a calculated one from the Materials Project"}, "values": {"mean_charges_e": {"Sr": 1.63, "La": 2.16, "Fe": 1.73, "Ta": 2.95, "O": -1.37}, "charges_of_unlike_sites_e": {"Fe1": 1.94, "Fe2": 1.51}, "mean_basin_volumes_Å3": {"Sr": 15.8, "La": 17.8, "Fe": 8.2, "Ta": 8.8, "O": 13.0}}, "ground_state": {"method": "r²SCAN+U", "program": "our DFT code", "energy_above_hull_meV_per_atom": 5, "magnetic_order": "antiferromagnetic"}, "notes_on_the_results": {"notes": ["The remaining notes are on the crystal's structure and ground state.", "The lowest calculated mixture of competing phases rests on the fitted energy of Fe, with which that metal's compounds are usually off by 0.1 eV for each of its atoms, and seldom by over 0.3. Alloys and other metal-rich compounds of Fe are left out in r²SCAN+U, and one of them might lower the mixture."]}, "run_times": {"this_property": ["Our DFT code, r²SCAN+U single point with Bader charges (40 atoms, 84 k-points, spin-polarised): 4.4 min on 16 vCPUs (AMD EPYC)."]}}